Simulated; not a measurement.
{"material": "amorphous Al₂Ti₂O₇ on SiGe", "family": "amorphous insulators on silicon, germanium and other cubic channels", "design": {"channel": "SiGe", "host": "Al", "guest": "Ti", "share": 0.5, "nitrogen": 0}, "what": "one cell of amorphous Al₂Ti₂O₇", "formula": "Al20Ti20O70", "method": "Quenched from the melt with the learned potential PET-MAD, which also gave the vibrations, and relaxed with its cell in r²SCAN (our DFT code). The gap with vibrations is from one snapshot, so its difference from the gap at rest is noisy. A gap is at Γ. It passes over one filled level for every 20 anions, and up to as many empty ones that are spread over fewer than ten atoms. The optical permittivity is from r²SCAN in VASP.", "check_against_measurements": {"summary": "This method failed its check, against internal photoemission from one group on 12 channels and photoemission from seven groups on silicon. Between channels, a change in the insulator's conduction edge over the channel's valence edge was 0.68 eV off (root mean square), where 0.5 was allowed and predicting no change gives 0.70. A change of insulator was 0.69 eV off for electrons, against 0.64, and 0.87 for holes, against 0.92. Without silica, both were about twice as far off as predicting no change. Against internal photoemission, the conduction edges of insulators other than silica lay 0.5 eV too low on silicon, on average, and 0.5 eV too high on germanium. Barriers for holes were 0.7 eV too high on average, and Al₂O₃'s and HfO₂'s on silicon 0.9 to 2.3 eV too high. Nine of the alloy channels weren't compared, SiGe among them. The channel's gap, which the barrier for electrons subtracts, is unchecked, as are the density, the permittivity and the bonds.", "properties": {}}, "caveats": ["By our own rule, a cell is partly crystallised if its cations' strongest Bragg peak is over half a perfect crystal's. Glassy ones have 0.15 to 0.4 of it, and some lie between.", "The hybrid's gaps of these glasses can miss those of real films by about 2 eV either way. Silica's is 9.9 eV against a measured 8.9 (Afanas'ev and Stesmans, 2000)."], "quench_ps": 13.8, "partly_crystallised": false, "density_g_cm3": 3.217, "optical_permittivity_zz": 3.78, "gap_ev": {"r2scan": 3.376, "hse06": 4.623, "dielectric_dependent_pbe0": 5.538, "dielectric_dependent_pbe0_with_vibrations": 5.494}, "cations": {"Al": {"anions_around": 4.65, "median_bond_angstrom": 1.811}, "Ti": {"anions_around": 5.5, "median_bond_angstrom": 1.93}}, "largest_force_left_ev_angstrom": 0.046, "structure_from_learned_potential": {"lattice_angstrom": [[11.11, 0.0, 0.0], [0.0, 11.11, 0.0], [0.0, 0.0, 11.11]], "sites_fractional": [["Al", 0.1509, 0.857, 0.3113], ["O", 0.717, 0.4175, 0.3246], ["O", 0.6133, 0.6714, 0.8732], ["Ti", 0.6741, 0.5196, 0.9481], ["O", 0.8441, 0.792, 0.0443], ["Ti", 0.4584, 0.002, 0.9247], ["O", 0.5219, 0.803, 0.2134], ["O", 0.4964, 0.7875, 0.464], ["Ti", 0.8454, 0.0978, 0.5566], ["O", 0.5229, 0.4033, 0.4875], ["O", 0.9288, 0.35, 0.3926], ["O", 0.2917, 0.7672, 0.1028], ["O", 0.2007, 0.2046, 0.3569], ["Ti", 0.6702, 0.3936, 0.5874], ["O", 0.7683, 0.4447, 0.0784], ["Al", 0.9142, 0.8692, 0.9022], ["O", 0.303, 0.8673, 0.587], ["Ti", 0.2951, 0.2766, 0.6887], ["O", 0.253, 0.1256, 0.592], ["O", 0.5591, 0.3339, 0.1601], ["Ti", 0.3855, 0.8751, 0.1691], ["O", 0.5704, 0.575, 0.3042], ["O", 0.7727, 0.2597, 0.5269], ["Ti", 0.7368, 0.5531, 0.2159], ["O", 0.4252, 0.2018, 0.7528], ["Al", 0.9997, 0.4567, 0.2976], ["O", 0.3225, 0.9695, 0.0165], ["Al", 0.2112, 0.8517, 0.9943], ["O", 0.0381, 0.5368, 0.8066], ["Ti", 0.3987, 0.304, 0.0874], ["O", 0.9244, 0.8015, 0.3766], ["O", 0.0169, 0.3338, 0.9482], ["Ti", 0.9464, 0.3407, 0.5674], ["Al", 0.0296, 0.0003, 0.1096], ["Ti", 0.6016, 0.694, 0.7142], ["O", 0.5892, 0.3807, 0.9318], ["Al", 0.932, 0.9635, 0.372], ["Al", 0.2145, 0.3634, 0.3086], ["O", 0.9088, 0.5703, 0.2362], ["O", 0.0586, 0.9003, 0.9887], ["O", 0.7974, 0.5254, 0.8445], ["O", 0.9127, 0.0327, 0.8505], ["Al", 0.4291, 0.5414, 0.5938], ["O", 0.7531, 0.867, 0.8638], ["O", 0.4737, 0.1715, 0.9856], ["Ti", 0.5623, 0.2311, 0.8433], ["Al", 0.3355, 0.7714, 0.4594], ["O", 0.0067, 0.1438, 0.0537], ["O", 0.9318, 0.2768, 0.7488], ["O", 0.1904, 0.2931, 0.8025], ["Al", 0.6836, 0.9588, 0.7595], ["Al", 0.6801, 0.7819, 0.9873], ["O", 0.0722, 0.7645, 0.2031], ["Al", 0.1068, 0.6782, 0.7977], ["O", 0.912, 0.9377, 0.5527], ["O", 0.5984, 0.0676, 0.8307], ["Al", 0.1369, 0.1176, 0.4806], ["O", 0.8408, 0.0948, 0.3937], ["O", 0.7774, 0.704, 0.6742], ["O", 0.0907, 0.9845, 0.4047], ["O", 0.0055, 0.1727, 0.5516], ["Ti", 0.7055, 0.291, 0.0853], ["Ti", 0.5996, 0.7381, 0.3384], ["O", 0.9694, 0.7537, 0.8033], ["O", 0.3332, 0.6107, 0.4862], ["O", 0.7931, 0.2278, 0.1976], ["O", 0.6358, 0.3108, 0.7127], ["O", 0.7106, 0.0246, 0.6175], ["Ti", 0.1456, 0.6088, 0.5163], ["Al", 0.5994, 0.9092, 0.5249], ["O", 0.3684, 0.3728, 0.2717], ["O", 0.0925, 0.3723, 0.1979], ["O", 0.342, 0.4212, 0.6447], ["O", 0.4042, 0.0657, 0.2474], ["O", 0.4301, 0.6731, 0.7027], ["Ti", 0.8855, 0.591, 0.7249], ["O", 0.9773, 0.6449, 0.5648], ["Al", 0.2541, 0.1135, 0.2297], ["Al", 0.3147, 0.7816, 0.7246], ["O", 0.2423, 0.2188, 0.1122], ["Al", 0.0953, 0.2769, 0.0704], ["O", 0.6238, 0.9681, 0.3671], ["Al", 0.78, 0.2612, 0.355], ["O", 0.5929, 0.5483, 0.6282], ["O", 0.6048, 0.2235, 0.3619], ["O", 0.0786, 0.4107, 0.6156], ["O", 0.4801, 0.0338, 0.5304], ["Ti", 0.9132, 0.7647, 0.2011], ["O", 0.5851, 0.8567, 0.6816], ["O", 0.7487, 0.7171, 0.2624], ["Ti", 0.5361, 0.4008, 0.3253], ["O", 0.1594, 0.7427, 0.4322], ["O", 0.6634, 0.6349, 0.0744], ["O", 0.7554, 0.213, 0.9431], ["O", 0.1658, 0.9877, 0.1935], ["Ti", 0.8676, 0.7778, 0.5325], ["O", 0.7123, 0.7925, 0.4795], ["O", 0.8289, 0.4638, 0.615], ["Al", 0.0566, 0.3776, 0.7979], ["O", 0.3117, 0.8569, 0.3237], ["O", 0.2238, 0.7669, 0.8614], ["Al", 0.3607, 0.0103, 0.6328], ["O", 0.1947, 0.6699, 0.6672], ["O", 0.1355, 0.4834, 0.3862], ["O", 0.3476, 0.4134, 0.0055], ["Ti", 0.9127, 0.1877, 0.8963], ["O", 0.3789, 0.9435, 0.7812], ["O", 0.5496, 0.8883, 0.9956], ["Ti", 0.5212, 0.0847, 0.3705], ["O", 0.9208, 0.9483, 0.2112]]}, "structure_after_r2scan": {"lattice_angstrom": [[11.026, 0.05, -0.516], [0.05, 10.679, -0.099], [-0.516, -0.099, 11.496]], "sites_fractional": [["Al", 0.1469, 0.8612, 0.3161], ["O", 0.712, 0.4188, 0.3259], ["O", 0.5986, 0.6599, 0.8802], ["Ti", 0.6731, 0.511, 0.9476], ["O", 0.8458, 0.7829, 0.0411], ["Ti", 0.4716, 0.0032, 0.9347], ["O", 0.5079, 0.8162, 0.2099], ["O", 0.5026, 0.7866, 0.4649], ["Ti", 0.8598, 0.0907, 0.566], ["O", 0.5276, 0.4245, 0.4887], ["O", 0.927, 0.3472, 0.3808], ["O", 0.2705, 0.7665, 0.1047], ["O", 0.1998, 0.2131, 0.3534], ["Ti", 0.6771, 0.3906, 0.5927], ["O", 0.7505, 0.4274, 0.0847], ["Al", 0.9096, 0.8469, 0.9054], ["O", 0.3182, 0.8784, 0.5932], ["Ti", 0.2804, 0.288, 0.6852], ["O", 0.2543, 0.1335, 0.5856], ["O", 0.5476, 0.3545, 0.1589], ["Ti", 0.3615, 0.8809, 0.1799], ["O", 0.5634, 0.5854, 0.2986], ["O", 0.7826, 0.2663, 0.5214], ["Ti", 0.717, 0.5529, 0.2141], ["O", 0.4202, 0.1828, 0.7391], ["Al", 0.9926, 0.4567, 0.2925], ["O", 0.3328, 0.9682, 0.0192], ["Al", 0.215, 0.8534, 0.9832], ["O", 0.0514, 0.5199, 0.7917], ["Ti", 0.3892, 0.31, 0.0861], ["O", 0.9173, 0.8152, 0.3731], ["O", 0.0147, 0.3302, 0.9359], ["Ti", 0.9535, 0.3468, 0.5456], ["Al", 0.0238, 0.9938, 0.1043], ["Ti", 0.6244, 0.704, 0.7301], ["O", 0.5685, 0.3876, 0.9085], ["Al", 0.923, 0.9766, 0.3471], ["Al", 0.2138, 0.3744, 0.3059], ["O", 0.8954, 0.5714, 0.2325], ["O", 0.0571, 0.8978, 0.9842], ["O", 0.801, 0.5308, 0.856], ["O", 0.8672, 0.0116, 0.8526], ["Al", 0.445, 0.5429, 0.5985], ["O", 0.7451, 0.8228, 0.8495], ["O", 0.5004, 0.1802, 0.9937], ["Ti", 0.5638, 0.2308, 0.8261], ["Al", 0.3417, 0.7789, 0.4694], ["O", 0.9943, 0.1434, 0.0491], ["O", 0.9362, 0.2376, 0.7461], ["O", 0.2092, 0.2861, 0.8152], ["Al", 0.7122, 0.9665, 0.7709], ["Al", 0.6804, 0.7716, 0.9861], ["O", 0.0635, 0.76, 0.2142], ["Al", 0.1228, 0.667, 0.7914], ["O", 0.9312, 0.933, 0.576], ["O", 0.6051, 0.0624, 0.8353], ["Al", 0.1392, 0.127, 0.4714], ["O", 0.828, 0.0888, 0.4009], ["O", 0.794, 0.7015, 0.6633], ["O", 0.0819, 0.9955, 0.3918], ["O", 0.0091, 0.176, 0.5377], ["Ti", 0.6721, 0.271, 0.0809], ["Ti", 0.5978, 0.7582, 0.3371], ["O", 0.9807, 0.7373, 0.8125], ["O", 0.3352, 0.6117, 0.4932], ["O", 0.756, 0.2062, 0.1994], ["O", 0.6415, 0.2913, 0.7025], ["O", 0.7253, 0.0332, 0.6277], ["Ti", 0.1519, 0.6165, 0.5136], ["Al", 0.6055, 0.9134, 0.5331], ["O", 0.3637, 0.3784, 0.2701], ["O", 0.0832, 0.3781, 0.1936], ["O", 0.3612, 0.4234, 0.6573], ["O", 0.3967, 0.0721, 0.2521], ["O", 0.4482, 0.6818, 0.6987], ["Ti", 0.8866, 0.5847, 0.7436], ["O", 0.9847, 0.6328, 0.5402], ["Al", 0.2472, 0.1236, 0.2308], ["Al", 0.3274, 0.7885, 0.7264], ["O", 0.2341, 0.2215, 0.1096], ["Al", 0.0855, 0.2817, 0.0671], ["O", 0.6126, 0.9679, 0.374], ["Al", 0.7659, 0.2536, 0.3539], ["O", 0.6126, 0.5442, 0.6514], ["O", 0.5947, 0.2319, 0.3657], ["O", 0.1024, 0.3737, 0.622], ["O", 0.4848, 0.0436, 0.5356], ["Ti", 0.9043, 0.7573, 0.2042], ["O", 0.5992, 0.8661, 0.6805], ["O", 0.7376, 0.7254, 0.2588], ["Ti", 0.5322, 0.4121, 0.3277], ["O", 0.1606, 0.7575, 0.4403], ["O", 0.6567, 0.6307, 0.0735], ["O", 0.7509, 0.2292, 0.9352], ["O", 0.1646, 0.9881, 0.1927], ["Ti", 0.8791, 0.7755, 0.5269], ["O", 0.7193, 0.7995, 0.4775], ["O", 0.8466, 0.4537, 0.6288], ["Al", 0.0624, 0.3518, 0.792], ["O", 0.3084, 0.8594, 0.3328], ["O", 0.2372, 0.7676, 0.8567], ["Al", 0.3784, 0.0301, 0.6476], ["O", 0.2014, 0.6729, 0.6664], ["O", 0.1314, 0.4848, 0.3864], ["O", 0.3333, 0.4272, 0.0117], ["Ti", 0.8992, 0.1841, 0.8939], ["O", 0.3897, 0.9434, 0.7909], ["O", 0.5748, 0.8955, 0.0007], ["Ti", 0.5103, 0.09, 0.3821], ["O", 0.9127, 0.9551, 0.1959]]}, "run_times": ["r²SCAN and HSE06 on the channel's crystal in our DFT code (8 atoms): 40 s on 16 vCPUs (AMD EPYC).", "melt, quench and vibrations of the glass with PET-MAD, 6 runs (110 atoms): 818 to 1,363 s each on 4 vCPUs (Intel Xeon).", "r²SCAN relaxation of the glass in our DFT code, 6 runs (110 atoms): 114 to 442 s each on 16 vCPUs (AMD EPYC, Intel Xeon).", "levels of the glass in our DFT code, once with HSE06 and twice with dielectric-dependent PBE0, 6 runs (110 atoms): 258 to 387 s each on 16 vCPUs (AMD EPYC, Intel Xeon).", "melt and quench of the insulator on the channel with PET-MAD, 10 runs (236 atoms): 1,101 to 1,605 s each on 16 vCPUs (AMD EPYC).", "r²SCAN relaxation of the stack in our DFT code, 10 runs (236 atoms): 175 to 924 s each on 16 vCPUs (AMD EPYC, Intel Xeon)."]}